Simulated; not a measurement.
{"material": "amorphous Hf₅₈Al₁₆La₁₃Ti₁₃ oxide", "family": "amorphous high-κ oxides", "design": {"base": "Hf", "second": "Al", "second_percent": 16, "third": "Ti", "third_percent": 13, "fourth": "La", "fourth_percent": 13, "nitrogen": 0}, "nominal_atomic_percent": {"Al": 5.6, "Hf": 20.32, "La": 4.55, "O": 64.97, "Ti": 4.55}, "method": "One cell of this glass, which learned potentials quenched from the melt and DFT then relaxed. One cell's values scatter about the glass's. Springs kept the hot anions from pairing. So fast a quench leaves more disorder than a real glass has, and the composition may really crystallise or unmix. VASP then calculated the cells in r²SCAN+rVV10 at one k-point, without spin. A cell counts as relaxed if no force is over 0.15 eV/Å. A learned potential proposes how the ions follow a strain or a field, and directions in which it slides are pinned. That can leave one cell's modulus a fifth too high. The moduli are Voigt's averages, an upper bound. Neighbours are counted within 1.32 times the cation's usual distance to its three nearest anions, and their means are over the cations. The mean bond length averages each kind of bond's median. The formation energy is from the elements' crystals and molecules, whose runs had their own cutoff and k-meshes, with no correction. The electrons' responses are plain r²SCAN's. The spectrum is of independent electrons on a finer mesh, with the empty bands raised by HSE06's shift. Tauc's line is fitted where α is 30,000 to 200,000 per cm, and no gap is given where it ends well below the cells' lowest transitions. The index is at 633 nm, from ε∞ in a finite field, with that spectrum's dispersion.", "check_against_measurements": {"summary": "Against measurements on dense films and bulk glasses of oxides and oxynitrides, this method's mean error, and its root-mean-square error in a change, were: density 1% low and 5% (45 cases); Young's modulus 18% low and 21% (29 cases); index 1% high and 3% (34 cases); dielectric constant κ 3% low and 37% (76 cases); Tauc gap 13% low and 23% (31 cases, and 1 with no value). Over amorphous materials of all sorts, they were 1% high and 2% for 50 bond lengths, and 1% high and 13% for 53 coordination numbers. No formation energy or thermal conductivity was compared.", "properties": {"density": {"bar": "met", "least_change_taken_as_resolved": "12%"}, "Young's modulus": {"bar": "missed, with an error in a change of 21% (23% among films), against a bar of 11% and 64% for predicting no change", "least_change_taken_as_resolved": "26%"}, "refractive index": {"bar": "missed, with an error in a change of 4.1% among films, against a bar of 3.5% and 19% for predicting no change", "least_change_taken_as_resolved": "7%"}, "dielectric constant κ": {"bar": "missed, with an error in a change of 37% (45% among films), against a bar of 15% and 90% for predicting no change", "least_change_taken_as_resolved": "57%"}, "Tauc gap": {"bar": "missed, with an error in a change of 23%, against a bar of 9% and 39% for predicting no change", "least_change_taken_as_resolved": "26%"}, "mean bond length": {"bar": "missed, with an error in a change of 2.7% among films, against a bar of 2% and 22% for predicting no change", "least_change_taken_as_resolved": "4%"}, "mean coordination number": {"bar": "missed, with an error in a change of 13% (15% among films), against a bar of 10% and 69% for predicting no change", "least_change_taken_as_resolved": "17%"}}}, "atoms_in_the_cell": {"Al": 5, "Hf": 20, "La": 5, "O": 63, "Ti": 4}, "density_g_per_cm3": 7.227, "youngs_modulus_gpa": 131.562, "mean_coordination": 5.882, "mean_bond_length_angstrom": 2.106, "formation_energy_ev_per_atom": -3.63, "bulk_modulus_gpa": 105.672, "shear_modulus_gpa": 50.895, "failures": [], "structure_from_the_learned_potential": {"cubic_cell_side_angstrom": 10.907, "positions_angstrom": {"Al": [[9.276, 6.402, 2.779], [1.009, 2.125, 4.461], [1.886, 3.123, 0.18], [7.778, 2.601, 4.729], [0.911, 7.481, 4.361]], "Hf": [[4.2, 6.788, 4.395], [1.756, 4.726, 3.119], [2.847, 1.4, 6.689], [6.189, 8.259, 2.166], [9.01, 8.962, 0.187], [6.918, 7.241, 7.361], [3.055, 9.897, 3.943], [10.007, 2.978, 2.173], [10.696, 10.74, 8.001], [0.689, 0.272, 1.458], [4.267, 5.241, 0.927], [6.334, 10.733, 10.508], [0.673, 3.143, 8.043], [3.124, 8.496, 7.466], [8.677, 1.813, 10.012], [4.088, 1.309, 1.255], [4.531, 3.424, 4.558], [3.628, 5.246, 7.817], [2.606, 10.624, 9.611], [5.192, 7.729, 9.857]], "La": [[10.831, 7.196, 8.056], [1.207, 7.745, 1.05], [9.088, 9.271, 4.903], [8.276, 5.454, 10.736], [6.204, 0.031, 7.02]], "O": [[6.099, 1.831, 0.544], [0.966, 3.598, 1.567], [3.593, 3.285, 0.761], [2.232, 6.596, 7.649], [6.573, 3.912, 4.303], [8.274, 0.047, 0.141], [10.355, 1.587, 0.604], [10.584, 4.729, 7.428], [9.893, 10.746, 6.302], [10.124, 1.719, 8.642], [8.564, 6.519, 4.388], [2.744, 0.191, 2.319], [4.776, 7.203, 7.801], [0.099, 6.641, 2.977], [2.58, 3.001, 4.049], [4.331, 0.352, 10.372], [7.091, 1.036, 8.971], [2.157, 6.25, 4.456], [4.297, 5.042, 5.84], [5.92, 7.187, 5.494], [8.204, 2.344, 3.023], [0.115, 3.683, 3.909], [7.081, 5.311, 6.568], [0.95, 2.241, 6.215], [8.769, 6.47, 7.826], [4.627, 2.087, 6.055], [7.192, 9.546, 3.416], [4.921, 10.564, 4.665], [1.332, 9.336, 8.007], [2.21, 0.471, 5.043], [9.229, 4.881, 1.992], [6.818, 8.797, 0.239], [3.36, 8.66, 9.572], [8.386, 3.774, 8.982], [7.194, 0.952, 4.978], [9.66, 9.524, 9.173], [1.428, 8.862, 3.363], [4.192, 5.536, 9.781], [6.218, 4.573, 1.175], [5.497, 10.536, 1.758], [10.839, 7.883, 5.717], [7.568, 8.982, 6.635], [6.81, 6.693, 9.369], [10.141, 7.259, 10.612], [1.192, 3.93, 9.758], [1.368, 9.829, 0.008], [6.05, 6.479, 3.206], [4.282, 8.368, 3.111], [2.767, 3.432, 7.646], [3.706, 10.587, 7.544], [1.622, 1.023, 8.385], [2.362, 5.806, 1.39], [3.973, 4.965, 3.151], [2.11, 1.351, 0.176], [8.287, 7.478, 1.736], [8.648, 3.203, 6.082], [5.284, 2.047, 2.958], [0.135, 1.238, 3.174], [3.245, 8.399, 5.486], [8.348, 3.106, 0.615], [5.932, 9.441, 8.92], [10.277, 9.587, 1.559], [4.893, 7.195, 0.856]], "Ti": [[6.962, 5.793, 4.71], [8.696, 4.517, 7.341], [6.159, 0.188, 3.564], [6.798, 2.961, 1.749]]}}, "structure_relaxed_by_dft": {"cubic_cell_side_angstrom": 10.876, "positions_angstrom": {"Al": [[9.243, 6.372, 2.774], [1.014, 2.094, 4.456], [1.89, 3.112, 0.175], [7.769, 2.592, 4.711], [0.911, 7.459, 4.347]], "Hf": [[4.187, 6.765, 4.403], [1.727, 4.706, 3.128], [2.849, 1.414, 6.681], [6.164, 8.222, 2.168], [8.966, 8.947, 0.204], [6.892, 7.264, 7.355], [3.044, 9.864, 3.949], [9.981, 2.952, 2.157], [10.669, 10.724, 7.975], [0.691, 0.251, 1.47], [4.255, 5.222, 0.95], [6.307, 10.683, 10.444], [0.669, 3.141, 8.024], [3.122, 8.474, 7.457], [8.657, 1.792, 9.983], [4.073, 1.302, 1.246], [4.522, 3.41, 4.525], [3.636, 5.236, 7.799], [2.59, 10.59, 9.586], [5.154, 7.675, 9.851]], "La": [[10.792, 7.191, 7.997], [1.196, 7.7, 1.035], [9.106, 9.333, 4.818], [8.284, 5.446, 10.663], [6.204, 0.03, 6.974]], "O": [[6.085, 1.82, 0.51], [0.974, 3.555, 1.569], [3.594, 3.271, 0.743], [2.222, 6.574, 7.641], [6.564, 3.897, 4.313], [8.228, 0.038, 0.168], [10.325, 1.556, 0.593], [10.548, 4.736, 7.41], [9.892, 10.775, 6.261], [10.101, 1.721, 8.62], [8.548, 6.498, 4.387], [2.741, 0.181, 2.314], [4.754, 7.173, 7.774], [0.096, 6.608, 2.976], [2.571, 2.984, 4.032], [4.32, 0.33, 10.338], [7.078, 1.01, 8.934], [2.149, 6.23, 4.456], [4.291, 5.032, 5.813], [5.896, 7.186, 5.495], [8.178, 2.332, 3.006], [0.1, 3.653, 3.901], [7.05, 5.321, 6.572], [0.961, 2.271, 6.203], [8.723, 6.45, 7.868], [4.628, 2.09, 6.037], [7.168, 9.519, 3.395], [4.908, 10.545, 4.642], [1.333, 9.322, 7.989], [2.191, 0.485, 5.029], [9.209, 4.858, 1.978], [6.769, 8.758, 0.23], [3.344, 8.626, 9.56], [8.346, 3.739, 8.944], [7.204, 0.936, 4.942], [9.608, 9.537, 9.154], [1.416, 8.839, 3.343], [4.165, 5.547, 9.773], [6.209, 4.561, 1.156], [5.482, 10.515, 1.745], [10.792, 7.889, 5.687], [7.587, 8.97, 6.565], [6.757, 6.627, 9.363], [10.114, 7.253, 10.572], [1.171, 3.935, 9.745], [1.344, 9.789, 0.008], [6.03, 6.448, 3.219], [4.275, 8.357, 3.117], [2.771, 3.416, 7.647], [3.699, 10.557, 7.519], [1.615, 1.034, 8.368], [2.339, 5.758, 1.388], [3.96, 4.951, 3.14], [2.109, 1.338, 0.177], [8.254, 7.455, 1.737], [8.633, 3.202, 6.06], [5.264, 2.052, 2.936], [0.121, 1.214, 3.179], [3.216, 8.375, 5.474], [8.341, 3.094, 0.598], [5.933, 9.363, 8.843], [10.229, 9.556, 1.586], [4.847, 7.178, 0.892]], "Ti": [[6.948, 5.777, 4.716], [8.668, 4.51, 7.321], [6.142, 0.196, 3.528], [6.794, 2.95, 1.708]]}}, "run_times": ["melt and quench on the learned potential PET-MAD-S 1.6 (with VASP's single points, to correct its pressure), 6 runs (97 to 100 atoms): 6,806 to 8,189 s each on 4 vCPUs (AMD EPYC).", "r²SCAN+rVV10 relaxation in VASP, 6 runs (97 to 100 atoms): 324 to 3,213 s each on 16 vCPUs (AMD EPYC, Intel Xeon).", "r²SCAN response to a field in VASP, 4 runs (97 to 100 atoms): 2,064 to 2,753 s each on 16 vCPUs (AMD EPYC).", "r²SCAN+rVV10 force constants in VASP, 4 runs (97 to 100 atoms): 929 to 1,442 s each on 16 vCPUs (AMD EPYC).", "r²SCAN+rVV10 elastic constants in VASP, 6 runs (97 to 100 atoms): 1,057 to 3,816 s each on 16 vCPUs (AMD EPYC, Intel Xeon).", "HSE06 levels in VASP, 4 runs (97 to 100 atoms): 220 to 469 s each on 16 vCPUs (AMD EPYC, Intel Xeon).", "r²SCAN optical spectrum in VASP, 4 runs (97 to 100 atoms): 1,136 to 1,604 s each on 16 vCPUs (AMD EPYC)."]}